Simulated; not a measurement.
{"formula": "Ti4GaSnC2", "space_group": "P-6m2", "property": "optical response and colour of a metal", "method": {"name": "r²SCAN", "program": "dft", "known_error": "In our tests on 21 metals, its reflectance near 633 nm missed the measured one by 4 percentage points in the median, but by 19 to 28 in copper, TiN and AuAl₂, and in an earlier test by 38 in VN."}, "notes": ["The spectrum is that of independent particles, without local fields or spin–orbit coupling. The free electrons' damping isn't calculated, but taken as 0.1 eV. The transitions between bands are smeared by 0.1 eV, and their lifetimes, which would smooth peaks and dips, are left out.", "A reflectance is a flat surface's at normal incidence, and the colour is that of its mirror reflection in daylight. They and ε are means over polarisations. The film is free-standing and has that mean ε, and the sunlight is AM1.5G. The sphere is far smaller than the wavelength, and a value for a range is a mean over photon energy. The dip is the lowest clear local minimum from 390 to 750 nm, and its place is only rough.", "The lowest plasmon is taken as the first energy at which ε₁ rises through zero with an ε₂ under 2, or under 5 if that zero is sharp. The strongest peak of energy loss can lie far higher. Over 8 eV ε₁ often grazes zero, so the plasmon can be many eV wide, and another zero could have counted. Its energy hasn't been tested against measurement."], "structure": {"cell": {"a": 3.119, "c": 13.517}, "sites": [["Ti", "2g", 0, 0, 0.327], ["Ti", "2h", "1/3", "2/3", 0.1604], ["Ga", "1a", 0, 0, 0], ["Sn", "1d", "1/3", "2/3", 0.5], ["C", "2i", "2/3", "1/3", 0.2438]], "relaxed_in": "r²SCAN", "starting_structure": "a calculated one from the Open Quantum Materials Database"}, "values": {"unscreened_plasma_energy_of_free_electrons_eV": 3.73, "least_unscreened_plasma_energy_over_polarisations_eV": 2.75, "polarisation_of_plasmon_and_onset": "across c", "lowest_plasmon_eV": 16.11, "interband_onset_eV": null, "reflectance_percent": {"450 nm": 43, "550 nm": 49, "633 nm": 51, "650 nm": 52}, "permittivity_at_633_nm": {"ε1": 3.3, "ε2": 20}, "dip_in_reflectance": {"wavelength_nm": 450, "reflectance_percent": 43}, "interband_ε2": {"0.5 eV": 32, "0.75 eV": 34, "1 eV": 31, "1.25 eV": 26, "1.5 eV": 23, "2 eV": 20, "3 eV": 16, "5 eV": 12}, "colour_CIELAB": {"L*": 76, "a*": 1, "b*": 6, "C*": 6}, "sunlight_absorbed_by_an_opaque_piece_percent": 47, "daylight_through_a_10_nm_film_percent": 25, "width_of_hyperbolic_range_eV": 0.0, "absorption_of_a_small_sphere_in_water_um2_per_um3": {"400 to 700 nm": 13, "700 to 1350 nm": 5.1}, "mean_interband_ε2_from_800_to_2500_nm": 29}, "ground_state": {"method": "r²SCAN", "program": "dft", "energy_above_hull_meV_per_atom": 2, "magnetic_order": "none"}, "notes_on_the_results": {"notes": ["The free electrons' plasma energy is 3.73 eV (4.1 across c and 2.7 along c). The plasmon is given for light polarised across c, where the crystal conducts best. That polarisation's ε₁ first rises through zero at 0.69 eV, but with an ε₂ of 36 that is too damped to count as a plasmon. The lowest zero that is sharp, or has little loss, is the plasmon at 16.11 eV.", "Up to 8 eV, the mean ε₂ of the transitions between bands has a local peak of 18 at 4.2 eV. For light polarised across c, the ε₂ of the transitions between bands is already over 1 at 0.3 eV, the lowest energy that is looked at, so no onset is given. A clear window, in which it stays under 1 just above the plasmon, is looked for only where the plasmon lies under 5 eV.", "At 633 nm, depending on the polarisation, it reflects 53% across c and 48% along c, a contrast of 5 points.", "Between 0.5 and 5 eV, a small sphere of it in water absorbs with its most prominent peak at 3.84 eV, where its cross-section for each volume is 26 μm² per μm³ and ε is 0.08 + 13i for the polarisation that absorbs most. By 5 eV that cross-section has risen further, to 45. The sphere's plasmon needs ε₁ near −3.5 and a small ε₂.", "From 4.17 eV to 5.40 eV, ε₁ is negative for one polarisation and positive for another, and that is the widest of several such stretches. But to count as hyperbolic it has to be larger in size than ε₂ in both, and no such range is 0.05 eV wide. Within that stretch it comes nearest at 4.33 eV, where ε is −5.2 + 17i across c and 6.3 + 19i along c."]}, "run_times": {"this_property": ["r²SCAN single point with independent-particle optics (8 atoms, 784 k-points, 99 bands, k·p interpolation between the k-points): 72 s on 4 vCPUs (AMD EPYC)."]}}